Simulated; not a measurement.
{"formula": "V3Fe2", "space_group": "P4/mmm", "property": "magnetic ground state among collinear orders", "method": {"name": "r²SCAN", "program": "dft", "known_error": "On metals of V to Ni other than oxides and halides in our tests, it told rightly whether a magnet has a net moment or is an antiferromagnet in 82 of 96, made strong magnets' net moments 14% too large on average, and gave moments to 13 of 22 that have no magnetic order. Its competing phases and elements may have used any of our builds. Put on one zero, their energies agreed within 0.13 meV per atom in nine of ten, but about one magnetic run in fifty ended in another state."}, "notes": ["The moments are spins alone, and a site's is that within a sphere whose radius is about 0.4 of its atom's shortest bond.", "A label such as V1 counts that element's sites, in the structure's order.", "The polarisation is averaged over about 0.1 eV.", "Moments that are too large can reverse the polarisation's sign, as they do in iron.", "r²SCAN puts the magnetic metals Cr, Fe and Co too low in energy beside many of their compounds, so one that has been made can seem unstable, most of all where that element is among its competing phases.", "In our tests r²SCAN made most magnetic metals' net moments too large, a few by over half. A weak moment can be several times too large, and even a large one may not be real."], "caution": "Some of these results are doubtful; see the notes after them.", "values": {"magnetic_order": "ferrimagnetic", "kind_of_order_is_decided_in_this_method": true, "net_moment_μB_per_formula_unit": 1.33, "magnetisation_T": 0.24, "site_moments_μB": {"V1": -1.41, "V2": 0.57, "V3": -1.4, "V4": -0.87, "Fe1": 2.51, "Fe2": 2.28}, "spin_polarisation_at_fermi_level_percent": 15, "list_of_orders": [{"order": "the ground state's order (spins opposed in all of the Fe2–V4 pairs at 2.54 Å, all of the Fe1–V3 pairs at 2.54 Å, all of the Fe1–V1 pairs at 2.56 Å and none of the Fe1–Fe1 pairs at 2.94 Å)", "energy_meV_per_magnetic_atom": 0}, {"order": "spins opposed in all of the Fe2–V4 pairs at 2.54 Å, half of the Fe1–V3 pairs at 2.54 Å, all of the Fe1–V1 pairs at 2.56 Å and none of the Fe1–Fe1 pairs at 2.94 Å (0.4 to 1.4 μB on V)", "energy_meV_per_magnetic_atom": 28}, {"order": "spins opposed in all of the Fe2–V4 pairs at 2.54 Å, all of the Fe1–V3 pairs at 2.54 Å and none of the Fe1–Fe1 pairs at 2.94 Å (0.8 to 1.3 μB on only 4/5 of the V)", "energy_meV_per_magnetic_atom": 30}]}, "structure": {"cell": {"a": 2.94, "c": 14.742}, "sites": [["V", "1a", 0, 0, 0], ["V", "1d", 0.5, 0.5, 0.5], ["V", "2g", 0, 0, 0.1998], ["V", "2g", 0, 0, 0.3981], ["Fe", "2h", 0.5, 0.5, 0.1009], ["Fe", "2h", 0.5, 0.5, 0.2996]], "relaxed_in": "r²SCAN", "starting_structure": "a calculated one from the Alexandria database"}, "ground_state": {"method": "r²SCAN", "program": "dft", "energy_above_hull_meV_per_atom": 34}, "notes_on_the_results": {"notes": ["By their coarse meshes of k-points, the list's energies can be several meV off.", "Spins are opposed in all of the Fe2–V4 pairs at 2.54 Å and in all of the Fe1–V3 pairs at 2.54 Å.", "This is the lowest state found from 95 collinear starts. The list's distances and energies, per V or Fe atom, are from rougher runs with fewer k-points, on the structure relaxed from parallel spins. Some spins of a parallel start turned over by themselves, so there is no relaxed parallel state to compare with. The list leaves out further states, from +46 up."]}}